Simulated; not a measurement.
{"property": "how strain changes a hop's barrier", "host": "bixbyite Y2O3", "formula": "Y2O3", "defect": "an interstitial W", "symbol": "W_i", "method": "Plane-wave PAW DFT, in a supercell of 160 sites with one k-point away from Γ, Gaussian smearing of 0.01 eV and no symmetry, at 0 K and without vibrations, dispersion or spin–orbit coupling. The starts are the lowest form and the highest saddle of the lowest path for long-range travel that a search with elastic bands had found in r²SCAN, without strain and with an older build. r²SCAN relaxed the atoms to 0.005 eV/Å without strain, and to 0.01 at each strain of the series. The saddle, to twice those forces, came from a minimum-mode search that tested its curvature and order once but not its ends, and was mostly followed by relaxations across that mode and our own Newton steps along it. HSE06 and PBEsol each moved the atoms again, without strain. Each method has its own lattice and elastic constants, and its cutoff's middle is 570 eV in r²SCAN, 510 eV in HSE06 and 510 eV in PBEsol. Each relaxed cell was searched for lower electronic states, with an open shell's net spin held. A strained one starts from the unstrained structure and magnetic order, so another form may come lower under strain. Dipoles come from the stress less the perfect supercell's, averaged over the defect's own symmetry. Charged formation energies have Kumagai and Oba's correction, with r²SCAN's static permittivity and its slope in the strain. Their dipoles take the band edge's own slope, in place of the program's estimated offset. A barrier is a plain difference of energies.", "known_error": "This kind missed its check against measurements. The main methods missed five measured migration volumes, all small, by 93% of their mean size on average. Only one was in a host with a gap, germanium, where r²SCAN has the right sign but over twice the size. No saddle's anisotropy was checked. A migration volume can depend on the supercell's size, mostly in oxides and Ge. In r²SCAN a larger supercell changed 13 of 77 migration volumes by over 10% and 0.5 Å³, with a median of 19% among those. Ten of them were among the 32 in oxides, and two among the five in Ge.", "definitions": "Strain and stress are positive in tension. The conventional cell's a lies along x and its b in the plane of x and y, and tensors are listed as xx, yy, zz, yz, xz and xy. The elastic dipole is minus the formation energy's slope in the strain, with the atoms' chemical potentials fixed. The relaxation volume is that energy's slope in the pressure, where 1 Å³ is 6.24 meV/GPa. It's the crystal's change of volume at a fixed number of sites. An atom's listed neighbours are only its nearest, and may leave out bonds that are over about a tenth longer. A charged defect's values depend on where its electrons go, and have the Fermi level tied to the valence band's top unless they name the conduction band. Where a strain splits either edge, dipoles and slopes take its mean. The barrier is the saddle's energy over the lowest form's, which needn't lie beside it, and leaves out the defect's formation. The migration dipole is the saddle's less the mean over the lowest form's orientations, and a positive migration volume means that pressure raises the barrier. Under biaxial strain the crystal is a film on the named plane with a free face, and under uniaxial stress a bar along the named direction with free sides, both by linear elasticity. Slopes are for the printed orientation under each equivalent plane or direction. The series takes at each sign the one that lowers the energy most, as if the defect could turn, and does so for the form and the saddle separately, so it gives the easiest copy of this hop, which needn't be enough for long-range travel. The barrier's slopes hold only while a strain splits the lowest form's orientations by less than kT.", "notes": ["This charge needn't be the stable one at a given Fermi level.", "All the methods share a supercell and k-point that needn't have the host's symmetry. Where an unpaired electron has nearly equal orbitals to choose from, that can pick one or turn the dipole."], "host_crystal": {"space_group": "Ia-3", "a_b_c_Å": {"r²SCAN": [10.609, 10.609, 10.609], "HSE06": [10.587, 10.587, 10.587], "PBEsol": [10.544, 10.544, 10.544]}, "volume_per_atom_Å3": {"r²SCAN": 14.93, "HSE06": 14.83, "PBEsol": 14.65}, "bulk_modulus_GPa": {"r²SCAN": 149, "HSE06": 149, "PBEsol": 149}, "elastic_constants_in_r²SCAN_GPa": {"C11": 223, "C12": 112, "C44": 75}, "band_gap_eV": {"r²SCAN": 4.67, "HSE06": 5.69, "PBEsol": 4.12}, "gap_under_pressure_meV_per_GPa": {"r²SCAN": 27.2, "HSE06": 28.9, "PBEsol": 25.6}}, "lowest_form": {"charge": 2, "net_spin_μB": 2, "structure_in_r²SCAN": {"point_group_within_0.04_Å": "-1", "in_words": "One W lies between the sites, with 6 O at 2.16 to 2.20 Å and 6 Y at 2.82 to 2.89 Å. The largest moments, in μB, are 1.33 on W.", "nearest_atoms_Å": ["W 0.00 0.00 0.00", "O -1.23 1.03 1.44", "O 1.23 -1.03 -1.44", "O -1.47 -1.21 -1.09", "O 1.10 -1.44 1.24", "O 1.47 1.21 1.09", "O -1.10 1.44 -1.24", "Y 0.00 -2.81 -0.31", "Y 0.00 2.81 0.31", "Y -2.87 0.32 -0.03", "Y -0.34 -0.01 -2.87", "Y 2.87 -0.32 0.03", "Y 0.34 0.01 2.87"]}, "Bader_charges_and_volumes_in_r²SCAN": "W +1.40 e and 14.8 Å³; the perfect host's O -1.47 e and 16.2 Å³; the perfect host's Y +2.21 e and 12.9 Å³", "elastic_dipole_eV": {"r²SCAN": [11.3, 8.6, 10.9, -2.8, -0.9, 2.1], "HSE06": [11.1, 8.5, 10.7, -2.6, -0.8, 1.9], "PBEsol": [9.8, 9.4, 11.1, -2.2, -1.5, 2.6]}, "relaxation_volume_Å3": {"r²SCAN": 11.0, "HSE06": 10.9, "PBEsol": 10.9}, "relaxation_volume_with_the_Fermi_level_at_the_conduction_band_Å3": {"r²SCAN": 19.7, "HSE06": 20.1, "PBEsol": 19.1}}, "saddle": {"charge": 2, "net_spin_μB": 2, "structure_in_r²SCAN": {"point_group_within_0.04_Å": "1", "in_words": "One W lies between the sites, with 3 O at 1.87 to 1.99 Å. The host's other largest moves are Y by 0.85 Å, Y by 0.37 Å, Y by 0.34 Å and O by 0.31 Å. The largest moments, in μB, are 1.27 on W, 0.14 on Y, 0.11 on O and 0.11 on O.", "nearest_atoms_Å": ["W 0.00 0.00 0.00", "O -0.85 1.54 0.60", "O 1.74 -0.90 0.11", "O -0.14 -0.79 -1.82", "Y -2.25 0.70 -1.41", "Y 1.09 1.01 2.39", "O -0.47 -0.66 2.71", "Y 0.77 -2.73 -0.92"]}, "Bader_charges_and_volumes_in_r²SCAN": "W +1.17 e and 17.8 Å³", "elastic_dipole_eV": {"r²SCAN": [15.5, 19.0, 11.0, 4.6, 6.3, -5.8], "HSE06": [15.6, 19.3, 10.5, 5.3, 6.7, -5.7], "PBEsol": [15.3, 18.8, 11.0, 4.5, 6.2, -5.4]}, "relaxation_volume_Å3": {"r²SCAN": 16.4, "HSE06": 16.3, "PBEsol": 16.2}, "relaxation_volume_with_the_Fermi_level_at_the_conduction_band_Å3": {"r²SCAN": 25.1, "HSE06": 25.5, "PBEsol": 24.4}}, "hop": {"largest_moves_between_its_ends": "W by (-0.6, -0.4, 1.6) Å and Y by (0.9, 0.9, 0.5) Å", "barrier_eV": {"r²SCAN": 2.42, "HSE06": 2.66, "PBEsol": 2.63}, "migration_dipole_eV": {"r²SCAN": [5.2, 8.8, 0.8, 4.6, 6.3, -5.8], "HSE06": [5.5, 9.2, 0.3, 5.3, 6.7, -5.7], "PBEsol": [5.2, 8.7, 0.9, 4.5, 6.2, -5.4]}, "migration_volume_Å3": {"r²SCAN": 5.3, "HSE06": 5.4, "PBEsol": 5.3}, "slopes_of_the_barrier": {"meV_per_%_of_biaxial_strain": {"(0 0 1)": {"r²SCAN": -132, "HSE06": -143, "PBEsol": -130}, "(0 1 0)": {"r²SCAN": 28, "HSE06": 31, "PBEsol": 29}, "(1 0 0)": {"r²SCAN": -43, "HSE06": -41, "PBEsol": -43}}, "meV_per_%_of_strain_under_uniaxial_stress": {"[1 1 0]": {"r²SCAN": 16, "HSE06": 11, "PBEsol": 13}, "[1 -1 0]": {"r²SCAN": -122, "HSE06": -126, "PBEsol": -117}, "[1 0 -1]": {"r²SCAN": 86, "HSE06": 92, "PBEsol": 86}, "[1 0 1]": {"r²SCAN": -63, "HSE06": -68, "PBEsol": -63}, "[0 1 -1]": {"r²SCAN": 38, "HSE06": 47, "PBEsol": 37}, "[0 1 1]": {"r²SCAN": -73, "HSE06": -80, "PBEsol": -72}}}, "classical_rates_with_an_assumed_prefactor_of_1e13_per_s": {"at_400_°C": {"log10_of_hops_per_s": {"r²SCAN": -5.1, "HSE06": -6.9, "PBEsol": -6.7}, "factor_at_1_GPa_of_pressure": {"r²SCAN": 0.57, "HSE06": 0.56, "PBEsol": 0.57}, "range_of_the_methods_in_decades": 1.8}}}, "agreement_of_the_methods": "Each of the defect's volumes and slopes has 3 methods. Of the 14 that aren't close to zero, they agree on every sign, and their range is a median 7% of the largest size.", "series_in_r²SCAN": {"hydrostatic_pressure": {"volume_change_%": [-1.5, 0.0, 1.5], "pressure_GPa": [2.31, 0.0, -2.16], "lowest_form": {"mean_distance_from_W_to_its_6_nearest_O_Å": [2.178, 2.184, 2.189]}, "saddle": {"mean_distance_from_W_to_its_3_nearest_O_Å": [1.933, 1.938, 1.943]}, "barrier_eV": [2.496, 2.421, 2.348]}, "biaxial_strain_on_(0 0 1)_unless_another_is_named": {"strain_%": [-2.0, -1.0, 0.0, 1.0, 2.0], "stress_GPa": [-4.7, -2.29, 0.0, 2.16, 4.2], "volume_change_per_unit_strain": 0.99, "lowest_form": {"plane": ["(1 0 0)", "(1 0 0)", null, "(0 1 0)", "(0 1 0)"], "mean_distance_from_W_to_its_6_nearest_O_Å": [2.175, 2.18, 2.184, 2.187, 2.191]}, "saddle": {"plane": ["(0 1 0)", "(0 1 0)", null, "(0 0 1)", "(0 0 1)"], "mean_distance_from_W_to_its_3_nearest_O_Å": [1.933, 1.934, 1.938, 1.94, 1.946]}, "barrier_eV": [2.392, 2.411, 2.421, 2.311, 2.176]}, "uniaxial_stress_along_[1 1 0]_unless_another_is_named": {"strain_%": [-1.0, 0.0, 1.0], "stress_GPa": [-1.81, 0.0, 1.76], "volume_change_per_unit_strain": 0.4, "lowest_form": {"direction": ["[0 1 1]", null, "[0 1 -1]"], "mean_distance_from_W_to_its_6_nearest_O_Å": [2.18, 2.184, 2.183]}, "saddle": {"direction": ["[1 0 -1]", null, "[1 -1 0]"], "mean_distance_from_W_to_its_3_nearest_O_Å": [1.934, 1.938, 1.94]}, "barrier_eV": [2.373, 2.421, 2.323]}}, "run_times": ["r²SCAN relaxation and search for lower states of the perfect supercell, in the DFT code (160 atoms): 117 s on 16 vCPUs (AMD EPYC).", "r²SCAN relaxation and search for lower states, in the DFT code (161 atoms): 1,753 s on 16 vCPUs (Intel Xeon).", "r²SCAN relaxations and searches for lower states under strain of the perfect supercell, in the DFT code, 8 runs (160 atoms): 215 to 550 s each on 16 vCPUs (AMD EPYC).", "r²SCAN relaxations and searches for lower states under strain, in the DFT code (161 atoms): 5,533 s on 16 vCPUs (Intel Xeon).", "r²SCAN saddle search and search for lower states, in the DFT code (161 atoms): 4,989 s on 16 vCPUs (Intel Xeon).", "r²SCAN saddle searches and searches for lower states under strain, in the DFT code (161 atoms): 5,262 s on 16 vCPUs (Intel Xeon).", "HSE06 relaxation and search for lower states of the perfect supercell, in the DFT code (160 atoms): 39 s on one H200.", "HSE06 relaxation and search for lower states, in the DFT code (161 atoms): 71 s on one H100.", "HSE06 saddle search and search for lower states, in the DFT code (161 atoms): 88 s on one H100.", "PBEsol relaxation and search for lower states of the perfect supercell, in the DFT code (160 atoms): 136 s on 8 vCPUs (AMD EPYC).", "PBEsol relaxation and search for lower states, in the DFT code (161 atoms): 575 s on 8 vCPUs (AMD EPYC).", "PBEsol saddle search and search for lower states, in the DFT code (161 atoms): 564 s on 8 vCPUs (Intel Xeon)."]}